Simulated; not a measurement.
{"formula": "YScF6", "space_group": "Fm-3m", "property": "Seebeck coefficient against doping and temperature", "of": {"carriers": "holes"}, "method": {"name": "Boltzmann equation at a constant relaxation time, on r²SCAN's bands with spin–orbit coupling", "program": "The DFT code and BoltzTraP2 26.3.1", "known_error": "In our only tests with gaps over 1 eV in r²SCAN, on three oxides and TiCoSb, whose gaps reach 2.2 eV, it fell short of all 14 measured coefficients, typically by a third."}, "notes": ["BoltzTraP2 interpolated the bands from 51 k-points that symmetry leaves distinct, and misses further points near the edges by about 1 meV.", "Each mass is that of one parabolic band with as many holes and the same conductivity or Seebeck coefficient.", "While one sign of carrier conducts, the coefficient depends on how the relaxation time changes with energy, and not on its length. The second set of values has scattering in proportion to the density of states, which in doped crystals missed measurements by more, nearly always falling short, and sometimes had the wrong sign.", "Doping only moves the Fermi level in the static crystal's bands, which is crude at 10²¹ per cm³. Phonon drag and polarons are left out, and whether the crystal can be so doped or so heated isn't calculated.", "The remaining notes are on the crystal's structure and ground state.", "The gap of a halide in r²SCAN is typically 25 to 35% too narrow, by our tests."], "caution": "Some of these results are doubtful; see the notes after them.", "values": {"net_doping_per_cm3": [1e+18, 1e+19, 1e+20, 1e+21], "seebeck_coefficient_microvolt_per_K": {"300 K": [828, 630, 432, 234], "600 K": [880, 682, 484, 285], "900 K": [908, 710, 511, 312]}, "seebeck_coefficient_with_scattering_by_density_of_states_microvolt_per_K": {"300 K": [810, 612, 414, 222], "600 K": [872, 674, 475, 277], "900 K": [899, 701, 503, 304]}, "conductivity_over_relaxation_time_1e18_per_ohm_m_s": {"300 K": [0.006, 0.06, 0.6, 5.9], "600 K": [0.0055, 0.055, 0.55, 5.4], "900 K": [0.0049, 0.049, 0.49, 4.8]}, "fermi_level_below_the_valence_band_top_eV": {"300 K": [-0.19, -0.13, -0.07, 0.0], "600 K": [-0.42, -0.3, -0.18, -0.06], "900 K": [-0.67, -0.5, -0.32, -0.13]}, "conductivity_mass_in_electron_masses": {"300 K": [4.7, 4.7, 4.7, 4.7], "600 K": [5.1, 5.1, 5.1, 5.2], "900 K": [5.8, 5.8, 5.8, 5.8]}, "seebeck_mass_in_electron_masses": {"300 K": [13, 13, 13, 13], "600 K": [10, 10, 10, 9.7], "900 K": [8.2, 8.3, 8.2, 8.1]}, "highest_power_factor_over_relaxation_time_1e10_W_per_m_K2_s": {"300 K": 33, "600 K": 44, "900 K": 47}, "doping_at_that_power_factor_per_cm3": {"300 K": 1e+21, "600 K": 1e+21, "900 K": 1e+21}, "seebeck_coefficient_at_that_power_factor_microvolt_per_K": {"300 K": 234, "600 K": 285, "900 K": 312}, "gap_of_these_bands_eV": 7.56}, "structure": {"cell": {"a": 8.383}, "sites": [["Y", "4a", 0, 0, 0], ["Sc", "4b", 0.5, 0.5, 0.5], ["F", "24e", 0.2594, 0, 0]], "relaxed_in": "r²SCAN", "starting_structure": "a calculated one from the Alexandria database"}, "ground_state": {"method": "r²SCAN", "program": "dft", "energy_above_hull_meV_per_atom": 53, "magnetic_order": "none"}, "notes_on_the_results": {"notes": ["The bands have a gap of 7.56 eV, against a gap of 7.58 eV without spin–orbit coupling.", "Within 0.3 eV of their top, the valence bands have maxima at Γ (one valley, shared by 2 bands) and at Γ (one valley, 0.03 eV lower).", "The highest power factor is sought among the dopings of 10¹⁷ to 10²¹ per cm³ that give the coefficient the carriers' own sign, and leave the Fermi level within 0.5 eV of the gap. At 300, 600 and 900 K it is still rising at one of those limits."]}, "run_times": {"this_property": ["r²SCAN+SOC single point with band energies (8 atoms, 4×4×4 k-mesh, bands at 20 k-points): 12 s on 4 vCPUs (Intel Xeon).", "r²SCAN+SOC single point with band energies (8 atoms, 4×4×4 k-mesh, bands at 51 k-points): 7 s on 16 vCPUs (Intel Xeon).", "BoltzTraP2, band interpolation and Boltzmann transport (8 atoms, 18 bands, 51 irreducible k-points): 10 s on 4 vCPUs (AMD EPYC).", "BoltzTraP2, band interpolation and search for valleys (8 atoms, 18 bands, 51 irreducible k-points): 3 s on 4 vCPUs (AMD EPYC).", "Together these used 3.5 vCPU-minutes."]}}